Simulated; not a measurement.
{"formula": "K3Sr2USe6", "space_group": "C2/m", "property": "altermagnetism and spin splitting", "method": {"name": "r²SCAN+rVV10", "program": "dft", "known_error": "Its classing of a given order agreed with a second analysis for all 137 antiferromagnets in our tests, so it is as sure as the calculated order and structure."}, "notes": ["The values leave out spin–orbit coupling.", "The remaining notes are on the crystal's structure and ground state.", "A partly filled 5f shell has several states in r²SCAN, and a calculation can end in one that is up to 0.1 eV per atom above the lowest, with another gap and another ranking of the magnetic orders.", "The moments on uranium are the spins alone, without the orbital moment, which opposes the spin and is usually as large or larger. The real moments on uranium, and their order, may be quite different, or they may vanish.", "r²SCAN puts the filled 5f levels of uranium too high and the empty ones too low, so the real gap may be much wider than r²SCAN's.", "With spin–orbit coupling a gap in r²SCAN+rVV10 is usually too narrow, so it needn't be nearer the real one than the gap without.", "r²SCAN+rVV10 can choose the wrong magnetic order, or give one to a crystal that really has none."], "caution": "The crystal's structure or ground state is in some doubt; see the notes after the results.", "values": {"is_altermagnet": false, "largest_spin_moment_within_a_sphere_μB": 1.35}, "structure": {"cell": {"a": 7.57, "b": 13.094, "c": 7.92, "beta": 108.69}, "sites": [["K", "2a", 0, 0, 0], ["K", "4g", 0, 0.327, 0], ["Sr", "4h", 0, 0.1661, 0.5], ["U", "2d", 0, 0.5, 0.5], ["Se", "4i", 0.2708, 0, 0.713], ["Se", "8j", 0.2223, 0.3486, 0.7127]], "relaxed_in": "r²SCAN+rVV10", "starting_structure": "a calculated one from the Alexandria database"}, "ground_state": {"method": "r²SCAN+rVV10", "program": "dft", "energy_above_hull_meV_per_atom": 0, "magnetic_order": "antiferromagnetic"}, "notes_on_the_results": {"notes": ["In the calculated order, spins are opposed in 2/3 of the U–U pairs at 7.56 Å and in none at 7.92 Å. The real crystal's pattern can be another.", "It isn't an altermagnet, since a translation takes one spin's atoms to the other's, which makes the two spins' bands the same at every k-point. None of the orders that were searched is one.", "The remaining notes are on the crystal's structure and ground state.", "The spins lie 7.6 Å or more apart and hardly couple, so they would be paramagnetic at all but the lowest temperatures.", "The ground state's band edges weren't searched for again with spin–orbit coupling, so its gap with that may be too wide."]}}